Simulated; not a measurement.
{"formula": "Sc4ZrAl2", "space_group": "R-3m", "property": "plasma frequency and Fermi velocity", "method": {"name": "r²SCAN", "program": "The DFT code and BoltzTraP2 26.3.1", "known_error": "In our tests on 28 metals, its plasma frequencies missed the measured ones by 13% in the median and were mostly too high, most of all in the magnets Fe and FeSn, at 1.7 and 2.6 times the measured."}, "notes": ["BoltzTraP2 interpolated the bands from 515 irreducible k-points. The sums over the Fermi surface are at 300 K, without spin–orbit coupling. The plasma frequency is Drude's, unscreened. All electrons are taken to have one mean free path λ, which isn't calculated. Correlations that make electrons heavier are left out.", "These are the figures of the magnetic order that is given, and can change much with that order."], "caution": "The crystal's structure or ground state is in some doubt; see the notes after the results.", "values": {"plasma_frequency_eV": 1.91, "rms_fermi_velocity_1e5_m_per_s": 1.8, "resistivity_times_mean_free_path_1e-16_ohm_m2": 26.4, "lowest_plasma_frequency_eV": 1.72, "highest_plasma_frequency_eV": 2.0, "resistivity_times_mean_free_path_along_best_axis_1e-16_ohm_m2": 23.3, "resistivity_times_mean_free_path_along_worst_axis_1e-16_ohm_m2": 35.8}, "structure": {"cell": {"a": 4.88, "c": 22.071}, "sites": [["Sc", "6c", 0, 0, 0.1353], ["Sc", "6c", 0, 0, 0.4085], ["Zr", "3a", 0, 0, 0], ["Al", "6c", 0, 0, 0.2709]], "relaxed_in": "r²SCAN", "starting_structure": "a calculated one from the Alexandria database"}, "ground_state": {"method": "r²SCAN", "program": "dft", "energy_above_hull_meV_per_atom": 79, "magnetic_order": "antiferromagnetic", "kind_of_order_is_decided_in_this_method": false}, "notes_on_the_results": {"notes": ["The plasma frequency is 2.00 eV in the ab plane and 1.72 along c, with a root mean square of 1.91. On their own k-mesh, these sums have 0.93 states per eV and atom at the Fermi level.", "The resistivity times λ is 23.3 × 10⁻¹⁶ Ω m² in the ab plane and 35.8 along c, with a harmonic mean of 26.4.", "The remaining notes are on the crystal's structure and ground state.", "The magnetic order is undecided, since the lowest states are too close to rank with confidence. Only some starts reach its moments, and DFT often gives such a metal moments that the real one lacks, so this one's may not be real."]}, "run_times": {"this_property": ["r²SCAN single point with band energies, 7 runs (14 atoms, 392 k-points, spin-polarised): from 33 s (bands at 42 k-points) to 76 s (bands at 515 k-points) on 16 vCPUs (AMD EPYC), summing to 6.7 min.", "BoltzTraP2, band interpolation and Boltzmann transport, 4 runs (14 atoms, 24 bands): from 5 s (42 irreducible k-points) to 7 s (515 irreducible k-points) on 4 vCPUs (Intel Xeon), summing to 23 s.", "Together these used 1.8 vCPU-hours."]}}